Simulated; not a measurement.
{"formula": "TaMnPt6", "space_group": "P4/mmm", "property": "magnetic ground state among collinear orders", "method": {"name": "r²SCAN", "program": "dft", "known_error": "On metals of V to Ni other than oxides and halides in our tests, it told rightly whether a magnet has a net moment or is an antiferromagnet in 82 of 96, made strong magnets' net moments 14% too large on average, and gave moments to 13 of 22 that have no magnetic order. Its competing phases and elements may have used any of our builds. Put on one zero, their energies agreed within 0.13 meV per atom in nine of ten, but about one magnetic run in fifty ended in another state."}, "notes": ["The moments are spins alone, and a site's is that within a sphere whose radius is about 0.4 of its atom's shortest bond.", "A label such as Pt1 counts that element's sites, in the structure's order.", "The values with spin–orbit coupling rest on a further run, with no atom moved and the spins started along c. All the others leave it out.", "The polarisation is averaged over about 0.1 eV.", "Moments that are too large can reverse the polarisation's sign, as they do in iron.", "In our tests r²SCAN made most magnetic metals' net moments too large, a few by over half. A weak moment can be several times too large, and even a large one may not be real."], "caution": "Some of these results are doubtful; see the notes after them.", "structure": {"cell": {"a": 3.956, "c": 7.838}, "sites": [["Ta", "1a", 0, 0, 0], ["Mn", "1b", 0, 0, 0.5], ["Pt", "1c", 0.5, 0.5, 0], ["Pt", "1d", 0.5, 0.5, 0.5], ["Pt", "4i", 0, 0.5, 0.2461]], "relaxed_in": "r²SCAN", "starting_structure": "a calculated one from the Alexandria database"}, "values": {"magnetic_order": "ferromagnetic", "kind_of_order_is_decided_in_this_method": true, "net_moment_μB_per_formula_unit": 4.97, "magnetisation_T": 0.47, "site_moments_μB": {"Ta": 0.03, "Mn": 4.25, "Pt1": 0.06, "Pt2": 0.18, "Pt3": 0.11}, "spin_polarisation_at_fermi_level_percent": 7, "with_spin_orbit": {"sizes_of_spin_moments_μB": {"Mn": 4.23, "Pt": 0.12}, "net_spin_moment_μB_per_formula_unit": 4.97}, "without_it_on_the_same_k_points": {"sizes_of_spin_moments_μB": {"Mn": 4.24, "Pt": 0.12}, "net_spin_moment_μB_per_formula_unit": 5.0}, "list_of_orders": [{"order": "parallel spins", "energy_meV_per_magnetic_atom": 0}, {"order": "spins opposed in half of the Mn–Mn pairs at 3.96 Å and none at 7.84 Å", "energy_meV_per_magnetic_atom": 4.7}, {"order": "spins opposed in half of the Mn–Mn pairs at 3.96 Å and all at 7.84 Å", "energy_meV_per_magnetic_atom": 7.7}, {"order": "spins opposed in 1/4 of the Mn–Mn pairs at 3.96 Å and half at 7.84 Å", "energy_meV_per_magnetic_atom": 9.8}, {"order": "spins opposed in all of the Mn–Mn pairs at 3.96 Å and none at 7.84 Å", "energy_meV_per_magnetic_atom": 44}]}, "ground_state": {"method": "r²SCAN", "program": "dft", "energy_above_hull_meV_per_atom": 12}, "notes_on_the_results": {"notes": ["By their coarse meshes of k-points, the list's energies can be several meV off.", "The crystal lies 12 meV per atom above another structure of this formula, one built by analogy with a form of TaFePt₆, in space group P4/mmm too but with its atoms arranged differently.", "This is the lowest state found from seven collinear starts. The list's distances and energies, per Mn, are from rougher runs with fewer k-points, on the structure relaxed from parallel spins. With the full k-points, and relaxed only where that promised a gain, the best other state lies 5.0 meV per Mn higher. The list leaves out further states, from +23 up."]}}